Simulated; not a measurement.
{"formula": "CoFeN2", "space_group": "R3m", "property": "band gap", "method": {"name": "HSE06, without phonons or spin–orbit coupling", "program": "dft", "known_error": "In our tests on 44 magnetic insulators of 3d metals, HSE06 missed the measured gap, mostly an edge of absorption, by 0.7 eV on average, and was usually too wide."}, "notes": ["Whether the gap is direct is judged in the zone of the magnetic cell, which is twice as large as the crystal's primitive cell and folds its bands.", "HSE06 can open a false gap in a magnetic chalcogenide, pnictide or intermetallic compound of V, Cr, Fe, Co or Ni that is really a metal, or make a real gap far too wide: in one of our tests three times the measured one.", "The remaining notes are on the crystal's structure and ground state.", "r²SCAN can give a metal moments that are too large, or that the real one lacks, and can choose the wrong order."], "caution": "The crystal's structure or ground state is in some doubt; see the notes after the results.", "structure": {"cell": {"a": 3.073, "c": 15.015}, "sites": [["Co", "3a", 0, 0, 0], ["Fe", "3a", 0, 0, 0.4977], ["N", "3a", 0, 0, 0.3734], ["N", "3a", 0, 0, 0.8742]], "relaxed_in": "r²SCAN", "starting_structure": "a guess, made by putting other elements into another crystal's structure, and relaxing or resizing it with learned potentials"}, "values": {"band_gap_eV": 0.58, "gap_type": "indirect", "least_direct_gap_eV": 0.91}, "ground_state": {"method": "r²SCAN", "program": "dft", "energy_above_hull_meV_per_atom": 139, "band_gap_eV": 0.0, "magnetic_order": "antiferromagnetic"}, "notes_on_the_results": {"notes": ["The structure was relaxed as a metal's, since r²SCAN leaves it no gap.", "The remaining notes are on the crystal's structure and ground state.", "In its magnetic order, a distortion strains the crystal by up to 2.3% and shifts atoms by up to 0.02 Å, which is averaged out in the structure that is given."]}, "run_times": {"this_property": ["HSE06 single point with band energies, 3 runs (8 atoms, 225 k-points, spin-polarised): from 35 s (bands at 10 k-points) to 90 s (bands at 7 k-points) on 16 vCPUs, summing to 2.7 min.", "PBEsol+U single point, 2 runs (8 atoms, 45 k-points, spin-polarised): 6 to 7 s each on 4 vCPUs (Intel Xeon).", "PBEsol+U search for the lowest filling of the orbitals (8 atoms, 45 k-points, spin-polarised, light settings): 9 s on 4 vCPUs (Intel Xeon).", "Together these used 44 vCPU-minutes."]}}